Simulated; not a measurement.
{"formula": "C13H14N2O2", "space_group": "P-1", "property": "refractive index and optical absorption", "method": {"name": "r²SCAN+rVV10 by independent particles, moved to HSE06's gap, without excitons, local fields, phonons or spin–orbit coupling", "program": "dft", "known_error": "In our tests on three crystals of molecules or rare-gas atoms the refractive index was 6 to 9% too high, partly because their relaxed cells are denser than the measured ones."}, "notes": ["Local fields, which are strong in a molecule or a molecular ion, would lower the index most along its bonds, and can halve the birefringence, though they hardly changed a carbonate's.", "The onsets rest on HSE06's gap, which is too narrow in such crystals, and leave out excitons, which lower a real edge and so take back much of that error, or reverse it. In our two tests, that gap lay 0.3 and 0.4 eV above the measured edge of absorption.", "Coordinates of k are in the reciprocal axes of the conventional cell.", "The remaining notes are on the crystal's structure and ground state.", "In a crystal of molecules, the gap in r²SCAN+rVV10 was typically 35 to 45% narrower than by G₀W₀ in our tests."], "values": {"refractive_index_at_long_wavelengths": 1.71, "electronic_permittivity": 2.93, "refractive_index_at_589_nm": 1.75, "refractive_index_at_589_nm_by_polarisation": {"at 44° from a": 1.62, "at 20° from c": 1.79, "at 18° from b": 1.83}, "birefringence_at_long_wavelengths": 0.194, "birefringence_at_589_nm": 0.217, "abbe_number": 26, "onset_of_direct_absorption_at_1_per_μm_eV": 4.42, "onset_above_band_gap_eV": 0.02, "onset_of_direct_absorption_at_10_per_μm_eV": 4.62, "direct_absorption_at_589_nm_per_μm": 0, "efficiency_of_an_ideal_solar_cell_0.5_μm_thick_by_direct_absorption_percent": 0.0}, "structure": {"cell": {"a": 8.146, "b": 8.146, "c": 10.474, "alpha": 74.29, "beta": 83, "gamma": 58.21}, "sites": [["C", "2i", 0.1356, 0.0329, 0.1292], ["C", "2i", 0.1328, 0.0231, 0.7755], ["C", "2i", 0.162, 0.3158, 0.1571], ["C", "2i", 0.172, 0.1348, 0.2134], ["C", "2i", 0.1857, 0.415, 0.2352], ["C", "2i", 0.2105, 0.0514, 0.3495], ["C", "2i", 0.2216, 0.3329, 0.3714], ["C", "2i", 0.2471, 0.4438, 0.4508], ["C", "2i", 0.2357, 0.1494, 0.428], ["C", "2i", 0.3036, 0.4563, 0.663], ["C", "2i", 0.3314, 0.912, 0.7914], ["C", "2i", 0.3683, 0.7411, 0.891], ["C", "2i", 0.3347, 0.3329, 0.8034], ["H", "2i", 0.0353, 0.1645, 0.7104], ["H", "2i", 0.1367, 0.3794, 0.0512], ["H", "2i", 0.1749, 0.6048, 0.6515], ["H", "2i", 0.1646, 0.0779, 0.0251], ["H", "2i", 0.179, 0.5549, 0.1902], ["H", "2i", 0.2254, 0.8714, 0.1631], ["H", "2i", 0.2213, 0.909, 0.3937], ["H", "2i", 0.2123, 0.3131, 0.8348], ["H", "2i", 0.2675, 0.0831, 0.533], ["H", "2i", 0.3481, 0.4097, 0.8683], ["H", "2i", 0.4276, 0.4715, 0.627], ["H", "2i", 0.4337, 0.9507, 0.7399], ["H", "2i", 0.5064, 0.6172, 0.9334], ["H", "2i", 0.4647, 0.1859, 0.8139], ["O", "2i", 0.2415, 0.601, 0.4034], ["O", "2i", 0.2766, 0.3545, 0.58], ["N", "2i", 0.064, 0.9188, 0.8627], ["N", "2i", 0.2055, 0.7445, 0.9341]], "relaxed_in": "r²SCAN+rVV10", "starting_structure": "a measured one from the Crystallography Open Database"}, "ground_state": {"method": "r²SCAN+rVV10", "program": "dft", "energy_above_hull_meV_per_atom": 200, "magnetic_order": "none"}, "notes_on_the_results": {"notes": ["Every transition is moved up by 0.82 eV, which makes the least direct gap 4.42 eV, as in HSE06. The band gap in HSE06 is 4.40 eV, and without phonons nothing is absorbed between the two.", "The transition across r²SCAN+rVV10's least direct gap, at the zone-boundary point k = (0.5, 0, −0.5), is forbidden or nearly so: its Kane energy 2|p|²/m is under 0.01 eV. The first transition at that point whose mean Kane energy is 1 eV or more lies 0.93 eV higher.", "Some polarisation reaches 1 per μm at 4.42 eV, and at 4.77 eV all of them do, a spread of 0.35 eV. The first polarisation lies at 37° from a and the last at 50° from a, 85° apart.", "Up to 11 eV, the mean ε₂, smoothed by 0.1 eV, has peaks of 4.2 at 5.3 eV, 4.3 at 6.2 eV and 2.2 at 7.8 eV.", "The remaining notes are on the crystal's structure and ground state.", "Its volume ends 9% smaller than in the measured structure from which it began. The calculation leaves out thermal and zero-point expansion."]}, "run_times": {"this_property": ["HSE06 single point with band energies (62 atoms, 12 k-points, bands at 7 k-points): 55 s on 16 vCPUs (Intel Xeon).", "r²SCAN+rVV10 single point with independent-particle optics (62 atoms, 32 k-points, 231 bands, k·p interpolation between the k-points): 95 s on 16 vCPUs (Intel Xeon).", "r²SCAN+rVV10 single point with independent-particle optics (62 atoms, 32 k-points, 1 k-point for the optics, 91 empty bands): 57 s on 16 vCPUs (Intel Xeon).", "Together these used 55 vCPU-minutes."]}}